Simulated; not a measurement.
{"formula": "La3Ir2Si4", "space_group": "C2/m", "property": "Mössbauer parameters", "of": {"nucleus": "193Ir"}, "method": {"name": "r²SCAN", "program": "dft", "known_error": "These runs use's own PAW data, which differ from the ground state's."}, "notes": ["Spin–orbit coupling is left out, which can move the gradients at and beside Ir. In our tests it moved some heavy elements' by next to nothing, and Bi's in Bi₂Se₃ by over half.", "The line was fitted to shifts from −2.26 to +0.26 mm/s, so one outside that range may be further off."], "values": {"sites": {"Ir": {"isomer_shift_mm_per_s": 0.33, "quadrupole_splitting_mm_per_s": 2.14, "Vzz_1e21_V_per_m2": 13.0, "asymmetry": 0.64, "Vzz_axis": "towards a neighbouring Si"}}}, "structure": {"cell": {"a": 11.719, "b": 4.186, "c": 8.243, "beta": 109.1}, "sites": [["La", "2a", 0, 0, 0], ["La", "4i", 0.398, 0, 0.3116], ["Ir", "4i", 0.2994, 0, 0.6415], ["Si", "4i", 0.1184, 0, 0.3957], ["Si", "4i", 0.2787, 0, 0.9234]], "relaxed_in": "r²SCAN", "starting_structure": "a calculated one from the Alexandria database"}, "ground_state": {"method": "r²SCAN", "program": "dft", "energy_above_hull_meV_per_atom": 72, "magnetic_order": "none"}, "notes_on_the_results": {"notes": ["The parameters are for atoms at rest. Velocities are for the γ ray of 73 keV. The splitting has the sign of eQVzz, for the ground level's tabulated quadrupole moment Q of +751 mb (Stone, IAEA, INDC(NDS)-0833, 2021).", "By Löwdin's projections in the DFT code, Ir's d orbitals hold 8.06 electrons, and dxy + dx²−y² − (dxz + dyz)/2 − dz² is +0.10, with z along the axis of Vzz. These counts move charge from anions to cations, so they compare only between sites with like neighbours, and to about 0.03 electron. A positive imbalance makes Vzz more positive, but uneven p orbitals, which aren't counted, often outweigh it.", "The isomer shift is against Ir metal, from the density at the nucleus by a straight line that is fitted to the measured shifts of 7 sites. So few sites make the known error itself unsure, and five of them are complex ions, which we calculated in salts of our own choice.", "The remaining notes are on the crystal's structure and ground state.", "Another structure of this formula, one from Alexandria in space group C2/m too but with its atoms arranged differently, lies 20 meV per atom below the crystal."]}, "run_times": {"this_property": ["r²SCAN single point with electric field gradients (9 atoms, 2,160 k-points): 42 s on 16 vCPUs (Intel Xeon).", "r²SCAN single point with electric field gradients on a coarser k-mesh as a check (9 atoms, 960 k-points): 2.6 min on 4 vCPUs (Intel Xeon).", "r²SCAN single point (9 atoms, 480 k-points): 18 s on 16 vCPUs (Intel Xeon).", "Together these used 27 vCPU-minutes."]}}